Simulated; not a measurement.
{"formula": "Mo2Fe5SiB2", "space_group": "P4/mbm", "property": "Bader charges", "method": {"name": "r²SCAN, with Bader's analysis of the density", "program": "our DFT code", "known_error": "In our tests on over 100 crystals, our DFT code's and VASP's mean charges of an element differed by 0.01 e in the median, and by about 0.3 e at most, in perchlorates, where our DFT code's match a calculation with all the electrons."}, "notes": ["Sites are numbered by element in the order of the structure's list, and are given only where an element's atoms differ by 0.05 e or more.", "A Bader charge is not an oxidation state: in a salt it's usually smaller, and in an alloy it also counts how the atoms share the space.", "Our own script averages the atoms' charges, and gives any maximum of the density on a bond between two like atoms of a non-metal or metalloid to those atoms.", "Electrons between the atoms, as in an electride, count as an atom's unless the density has a maximum there.", "The remaining notes are on the crystal's structure and ground state.", "r²SCAN puts the magnetic metals Cr, Fe and Co too low in energy beside many of their compounds, so one that has been made can seem unstable, most of all where that element is among its competing phases.", "r²SCAN can give a metal moments that are too large, or that the real one lacks, and can choose the wrong order."], "structure": {"cell": {"a": 8.645, "c": 2.77}, "sites": [["Mo", "4g", 0.1785, 0.6785, 0], ["Fe", "2c", 0, 0.5, 0.5], ["Fe", "8j", 0.0622, 0.2131, 0.5], ["Si", "2a", 0, 0, 0], ["B", "4g", 0.3769, 0.8769, 0]], "relaxed_in": "r²SCAN", "starting_structure": "a calculated one from the Alexandria database"}, "values": {"mean_charges_e": {"Mo": 0.72, "Fe": -0.06, "Si": 0.15, "B": -0.64}, "charges_of_unlike_sites_e": {"Fe1": 0.0, "Fe2": -0.08}, "mean_basin_volumes_Å3": {"Mo": 12.9, "Fe": 10.2, "Si": 11.2, "B": 7.7}}, "ground_state": {"method": "r²SCAN", "program": "our DFT code", "energy_above_hull_meV_per_atom": 158, "magnetic_order": "antiferromagnetic"}, "run_times": {"this_property": ["Our DFT code, r²SCAN single point with Bader charges (40 atoms, 250 k-points, spin-polarised): 3.5 min on 16 vCPUs (AMD EPYC)."]}}